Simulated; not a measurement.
{"formula": "SrCrN2", "space_group": "P2_1/c", "property": "band gap", "method": {"name": "HSE06, without phonons or spin–orbit coupling", "program": "dft", "known_error": "In our tests on 44 magnetic insulators of 3d metals, HSE06 missed the measured gap, mostly an edge of absorption, by 0.7 eV on average, and was usually too wide."}, "notes": ["HSE06 can open a false gap in a magnetic chalcogenide, pnictide or intermetallic compound of V, Cr, Fe, Co or Ni that is really a metal, or make a real gap far too wide: in one of our tests three times the measured one.", "Coordinates of k are in the reciprocal axes of the conventional cell.", "The remaining notes are on the crystal's structure and ground state.", "r²SCAN can choose the wrong magnetic order, or give one to a crystal that really has none."], "caution": "The crystal's structure or ground state is in some doubt; see the notes after the results.", "structure": {"cell": {"a": 6.003, "b": 7.542, "c": 5.708, "beta": 113.14}, "sites": [["Sr", "4e", 0.1633, 0.0817, 0.3193], ["Cr", "4e", 0.3937, 0.6388, 0.4145], ["N", "4e", 0.2938, 0.7043, 0.088], ["N", "4e", 0.2727, 0.0862, 0.9246]], "relaxed_in": "r²SCAN", "starting_structure": "a calculated one from the Materials Project"}, "values": {"band_gap_eV": 1.21, "gap_type": "indirect", "valence_top_at": "zone-boundary point k = (0.5, 0, 0)", "conduction_bottom_at": "Γ", "least_direct_gap_eV": 1.25, "least_direct_gap_at": "zone-boundary point k = (0.5, 0, 0)"}, "ground_state": {"method": "r²SCAN", "program": "dft", "energy_above_hull_meV_per_atom": 82, "band_gap_eV": 0.2, "magnetic_order": "antiferromagnetic"}, "notes_on_the_results": {"notes": ["The remaining notes are on the crystal's structure and ground state.", "Calculated moments can open a gap as narrow as this crystal's in one that is really a metal, as r²SCAN's do in TaSe₂, though a real gap may also be wider."]}, "run_times": {"this_property": ["HSE06 single point with band energies (16 atoms, 45 k-points, bands at 5 k-points, spin-polarised): 71 s on 16 vCPUs (AMD EPYC)."]}}